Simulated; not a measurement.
{"formula": "Mg5In12Sn2", "space_group": "C2/m", "property": "plasma frequency and Fermi velocity", "method": {"name": "r²SCAN", "program": "The DFT code and BoltzTraP2 26.3.1", "known_error": "In our tests on 28 metals, its plasma frequencies missed the measured ones by 13% in the median and were mostly too high, most of all in the magnets Fe and FeSn, at 1.7 and 2.6 times the measured."}, "notes": ["The sums over the Fermi surface are at 300 K, without spin–orbit coupling. The plasma frequency is Drude's, unscreened. All electrons are taken to have one mean free path λ, which isn't calculated. Correlations that make electrons heavier are left out."], "caution": "Some of these results are doubtful; see the notes after them.", "structure": {"cell": {"a": 14.254, "b": 9.263, "c": 7.26, "beta": 89.56}, "sites": [["Mg", "2a", 0, 0, 0], ["Mg", "4i", 0.2421, 0, 0.0035], ["Mg", "4i", 0.3499, 0, 0.5991], ["In", "4i", 0.1475, 0, 0.3924], ["In", "4i", 0.4453, 0, 0.2119], ["In", "8j", 0.1035, 0.2646, 0.0969], ["In", "8j", 0.1992, 0.2375, 0.7009], ["Sn", "4h", 0, 0.2403, 0.5]], "relaxed_in": "r²SCAN", "starting_structure": "a calculated one from the Alexandria database"}, "values": {"plasma_frequency_eV": 5.57, "rms_fermi_velocity_1e5_m_per_s": 8.85, "resistivity_times_mean_free_path_1e-16_ohm_m2": 14.9, "lowest_plasma_frequency_eV": 5.29, "highest_plasma_frequency_eV": 5.97, "resistivity_times_mean_free_path_along_best_axis_1e-16_ohm_m2": 13.3, "resistivity_times_mean_free_path_along_worst_axis_1e-16_ohm_m2": 16.1}, "ground_state": {"method": "r²SCAN", "program": "dft", "energy_above_hull_meV_per_atom": 88, "magnetic_order": "none"}, "notes_on_the_results": {"notes": ["The plasma frequency is 5.97 eV at 2° from a, 5.44 at 2° from the normal to the ab plane and 5.29 along b, with a root mean square of 5.57. On their own k-mesh, these sums have 0.38 states per eV and atom at the Fermi level.", "The resistivity times λ is 13.3 × 10⁻¹⁶ Ω m² at 4° from the normal to the bc plane, 15.6 at 4° from c and 16.1 along b, with a harmonic mean of 14.9.", "A check of the slopes at some points suggests that the interpolation makes the plasma frequency about 5% too low."]}, "run_times": {"this_property": ["r²SCAN single point with band energies, 26 runs (19 atoms, 90 k-points): from 36 s (bands at 48 k-points) to 7.1 min (bands at 1,571 k-points) on 16 vCPUs, summing to 74 min.", "BoltzTraP2, band interpolation and Boltzmann transport, 5 runs (19 atoms, 10 bands): from 5 s (48 irreducible k-points) to 43 s (2,496 irreducible k-points) on 4 vCPUs (AMD EPYC), summing to 72 s.", "BoltzTraP2, band interpolation and Boltzmann transport, 2 runs (19 atoms, 10 bands): 1.8 min (6,713 irreducible k-points) and 8.3 min (14,138 irreducible k-points) on 32 vCPUs (AMD EPYC).", "Together these used 25 vCPU-hours."]}}